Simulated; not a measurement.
{"formula": "Al3Np(BO3)4", "space_group": "C2", "property": "magnetic ground state among collinear orders", "method": {"name": "r²SCAN", "program": "dft", "known_error": "On compounds of Ce, Yb and the actinides in our tests, it told rightly whether a magnet has a net moment or is an antiferromagnet in 29 of 41, and gave moments to 30 of 43 that have no magnetic order."}, "notes": ["The moments are spins alone, and a site's is that within a sphere whose radius is about 0.4 of its atom's shortest bond.", "The values with spin–orbit coupling rest on a further run, with no atom moved and the spins started along c. All the others leave it out. A small change in an actinide's spin doesn't show that the coupling matters little.", "A partly filled 5f shell has several states in r²SCAN, and a calculation can end in one that is up to 0.1 eV per atom above the lowest, with another gap and another ranking of the magnetic orders. An order of the 5f electrons can distort a crystal far more here than it really does: in our tests it strained a cubic one by 3.5%.", "The moments on neptunium are the spins alone, without the orbital moment, which opposes the spin and is usually as large or larger. The real moments on neptunium, and their order, may be quite different, or they may vanish.", "r²SCAN puts the filled 5f levels of neptunium too high and the empty ones too low, so the real gap may be much wider than r²SCAN's, as it was by 1.5 to 2 eV in our tests of three dioxides.", "With spin–orbit coupling a gap in r²SCAN is usually too narrow, so it needn't be nearer the real one than the gap without."], "caution": "Some of these results are doubtful; see the notes after them.", "values": {"magnetic_order": "ferromagnetic", "kind_of_order_is_decided_in_this_method": false, "net_moment_μB_per_formula_unit": 4.0, "magnetisation_T": 0.25, "site_moments_μB": {"Np": 3.45}, "with_spin_orbit": {"sizes_of_spin_moments_μB": {"Np": 3.32}, "net_spin_moment_μB_per_formula_unit": 3.88}, "without_it_on_the_same_k_points": {"sizes_of_spin_moments_μB": {"Np": 3.45}, "net_spin_moment_μB_per_formula_unit": 4.0}, "list_of_orders_from_another_structure_or_filling": [{"order": "spins opposed in half of the Np–Np pairs at 5.93 Å", "energy_meV_per_magnetic_atom": -91}, {"order": "spins opposed in 1/3 of the Np–Np pairs at 5.93 Å", "energy_meV_per_magnetic_atom": -91}, {"order": "spins opposed in 2/3 of the Np–Np pairs at 5.93 Å", "energy_meV_per_magnetic_atom": -91}, {"order": "parallel spins", "energy_meV_per_magnetic_atom": 0}, {"order": "spins opposed in all of the Np–Np pairs at 5.93 Å", "energy_meV_per_magnetic_atom": 0.8}]}, "structure": {"cell": {"a": 7.197, "b": 9.427, "c": 5.917, "beta": 112.94}, "sites": [["Al", "2a", 0, 0, 0], ["Al", "4c", 0.2241, 0.3318, 0.5622], ["Np", "2a", 0, 0.54, 0], ["B", "2b", 0, 0.056, 0.5], ["B", "2b", 0, 0.6141, 0.5], ["B", "4c", 0.2242, 0.2729, 0.0621], ["O", "2b", 0, 0.2034, 0.5], ["O", "2b", 0, 0.466, 0.5], ["O", "4c", 0.074, 0.9814, 0.35], ["O", "4c", 0.0948, 0.6825, 0.3717], ["O", "4c", 0.1802, 0.344, 0.2353], ["O", "4c", 0.1973, 0.1313, 0.0233], ["O", "4c", 0.2103, 0.8542, 0.0889]], "relaxed_in": "r²SCAN", "starting_structure": "a calculated one from the Alexandria database"}, "ground_state": {"method": "r²SCAN", "program": "dft", "energy_above_hull_meV_per_atom": 0}, "notes_on_the_results": {"notes": ["By their coarse meshes of k-points, the list's energies can be several meV off.", "The crystal's relaxation began in space group R32 with 20 atoms in the primitive cell, and didn't keep that symmetry.", "The magnetic order is undecided, since the lowest states are too close to rank with confidence. One of them has opposed spins and no net moment, and the values are for another. The pairs that O bridges at over 140° are Np–O–Np at 5.92 Å (153°).", "This is the lowest state found from five collinear starts. The list's distances and energies, per Np, are from rougher runs with fewer k-points, on the structure to which parallel spins first relaxed. With the two compared states relaxed and with the full k-points, the best other state (spins opposed in 1/3 of the pairs at 5.93 Å) lies 0.4 meV per Np higher. The gap depends on the order: in r²SCAN and on the same k-points, another state, with opposed spins and no net moment, has a gap that is 0.06 eV wider.", "Parallel spins gain 195 meV per Np by a distortion that changes the crystal's symmetry, to which an opposed order led, and the comparison allows for that. Much of that gain may come from another filling of the f orbitals, and not from the atoms' moves.", "The list is from before parallel spins gained 195 meV per Np, so its differences hold much of that gain, and aren't couplings of the spins.", "A run with spin–orbit coupling can settle in several states, so it was started both afresh and from the saved density of a run without the coupling. The start from the density gives the values with the coupling, since it ended 173 meV per Np atom below the fresh start, which had a gap of 1.30 eV. These starts can't rule out a still lower state. Each run that read the density was on the DFT code, and its time includes a repeat of the run that saved it."]}}